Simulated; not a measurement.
{"material": "amorphous Co₇₉P₂₁", "nominal_atomic_percent": {"Co": 79.0, "P": 21.0}, "how_its_cells_were_made": "The learned potential PET-OMat-S 1.0 cooled 4 melts of about 100 atoms (starting temperature 1500 to 1700 K) at 17 to 18 K/ps, with its pressure corrected to DFT's, to 45% of their starting temperature, and then to 300 K in a few ps. VASP, in r²SCAN at one k-point, with collinear spin from a ferromagnetic start, then relaxed each glass's atoms and volume at 0 K. So fast a quench leaves more disorder than a real glass has, and the composition may really crystallise or unmix.", "cell": "Number 2 of 4. One cell's values scatter about the glass's.", "atoms_in_the_cell": {"Co": 79, "P": 21}, "structure": {"method": "A learned potential's quench, relaxed in r²SCAN by VASP.", "cubic_cell_side_angstrom": 10.284, "positions_angstrom": {"Co": [[7.2, 7.65, 6.38], [1.39, 2.05, 1.43], [2.87, 2.77, 3.4], [9.18, 8.65, 5.23], [5.26, 9.14, 7.38], [6.99, 0.31, 8.81], [0.58, 7.72, 9.32], [3.3, 5.05, 8.86], [4.27, 7.33, 0.99], [7.02, 4.71, 6.12], [9.15, 3.37, 1.83], [0.36, 2.29, 3.58], [3.86, 9.78, 1.63], [5.72, 1.27, 0.74], [9.94, 5.21, 6.46], [5.04, 0.91, 3.35], [1.83, 6.31, 3.12], [7.13, 6.07, 10.18], [0.79, 9.7, 0.54], [4.34, 0.81, 6.03], [5.76, 9.29, 4.96], [4.89, 6.98, 8.91], [9.12, 3.88, 4.54], [0.63, 7.67, 6.81], [3.31, 4.9, 1.81], [3.98, 7.2, 3.25], [5.86, 5.72, 2.19], [8.89, 8.14, 0.07], [2.54, 6.79, 5.4], [0.54, 2.57, 5.93], [5.76, 8.78, 2.59], [7.52, 9.88, 1.07], [5.02, 2.99, 5.04], [4.59, 5.58, 6.64], [4.21, 3.11, 10.28], [1.7, 0.21, 2.75], [9.16, 1.24, 7.78], [5.09, 9.38, 9.87], [8.74, 1.43, 5.36], [2.11, 8.31, 2.03], [0.43, 3.37, 8.07], [7.18, 2.7, 3.83], [9.59, 0.88, 1.8], [5.71, 4.49, 8.64], [3.52, 9.33, 4.02], [2.11, 0.84, 4.96], [8.17, 4.17, 8.51], [2.69, 7.14, 7.92], [8.28, 6.18, 4.56], [0.35, 0.04, 6.28], [6.72, 2.32, 7.02], [1.27, 4.48, 4.59], [2.84, 0.86, 10.01], [7.46, 10.02, 6.62], [5.08, 3.27, 2.48], [1.1, 9.74, 8.39], [9.73, 8.91, 2.53], [0.91, 5.62, 8.51], [2.78, 8.57, 9.95], [9.63, 5.62, 0.21], [7.02, 8.21, 8.73], [8.24, 1.92, 10.23], [7.89, 7.31, 2.13], [0.52, 1.58, 9.61], [2.66, 9.17, 6.36], [6.68, 3.74, 0.72], [2.05, 6.41, 0.33], [4.76, 1.22, 8.47], [3.8, 5.01, 4.21], [4.15, 3.2, 7.32], [2.2, 4.78, 6.74], [7.69, 0.05, 3.55], [9.12, 8.95, 7.79], [8.98, 6.64, 8.28], [1.48, 4.06, 0.08], [2.28, 1.36, 7.4], [1.21, 8.65, 4.42], [9.85, 5.56, 2.83], [5.82, 6.68, 4.62]], "P": [[4.87, 5.22, 0.28], [3.67, 1.7, 1.64], [8.78, 3.24, 6.63], [6.43, 7.98, 0.63], [2.54, 2.87, 8.89], [4.42, 7.76, 5.91], [9.65, 3.5, 9.96], [3.39, 9.81, 8.29], [2.81, 2.89, 5.58], [0.23, 7.2, 1.45], [7.47, 1.75, 1.99], [1.24, 4.09, 2.38], [6.39, 2.51, 9.18], [7.98, 5.19, 1.8], [9.19, 10.24, 9.72], [0.21, 6.59, 4.79], [6.88, 6.07, 7.88], [6.15, 4.61, 4.07], [10.02, 0.19, 4.05], [7.43, 8.16, 4.04], [6.43, 1.14, 5.14]]}}, "density": {"method": "The volume that VASP's r²SCAN gave after the learned potential's quench.", "known_error": "Against 31 measured amorphous metals it was 3% high on average, and its root-mean-square error in a change was 9%.", "g_per_cm3": 8.1}}